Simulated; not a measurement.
{"series": "Ti(N(CH3)2)2Cl2* → Ti(CH3NCH2)(N(CH3)2)Cl2* + H* on C54-TiSi₂(111)", "what_changes": "the layer that covers the face", "about": "These values are gathered from the members' own records, and the series may have further members that aren't given here. A pair of members is compared in the methods that have both. The methods disagree on it if two put it in opposite orders, each by more than any stated margin, and it's otherwise too close to tell if one is within that margin. Signs are counted likewise. A percentage is null where the mean size is within the margin. Agreement between methods doesn't show that they're right.", "quantities": [{"quantity": "the top above the free molecule, in eV", "methods_and_checks": ["Plane-wave PAW DFT. rev-vdW-DF2 made the structures and vibrations, from starts that learned potentials proposed, and r²SCAN+rVV10, optB88-vdW and RPBE are single points on those structures. optB88-vdW is close kin to rev-vdW-DF2, so their agreement shows little. RPBE has no dispersion, so it binds large fragments too weakly, to the slab and to each other. A star marks what is adsorbed. Energies are electronic, with no zero-point energy unless they say so. PET-MAD ran with D3 dispersion. A covered cell keeps its whole layer, and no barrier to getting through that is counted. Against 15 barriers of small molecules on Ru, Rh, Ir and NiAl, derived from measurements (three are those of functionals that match molecular beams, one of them RPBE), the mean absolute error was 0.41 eV (46% of the mean size) in rev-vdW-DF2, 0.50 (55%) in r²SCAN+rVV10, 0.35 (39%) in optB88-vdW and 0.16 (18%) in RPBE. On average rev-vdW-DF2 put the 7 from the gas 0.56 eV (77%) too low, the 5 splittings on the surface 0.29 eV (31%) too low and the 3 recombinations 0.28 eV (22%) too high. In rev-vdW-DF2, 29 differences between them of over 0.2 eV (0.87 on average) were 58% off, and 86% had the right sign. So rev-vdW-DF2 missed our pass mark (0.2 eV and 25%, with differences under 50% off and 85% right in sign). RPBE met it. Trends between faces are barely tested. No measured case had a halogen, a precursor or a large ligand, or was on Mo or a silicide. That check is of clean faces. Among spectators only two values were checked, water's binding among O on Ru and CO's barrier to burning among O on Rh (with 0.44 of a layer, against the measured 0.5), and the mean absolute error was 0.18 eV (20% of the mean size) in rev-vdW-DF2, 0.33 (37%) in r²SCAN+rVV10, 0.18 (21%) in optB88-vdW and 0.27 (30%) in RPBE. These are too few for a pass."], "members": [{"member": "none", "rev-vdW-DF2": -0.5, "r²SCAN+rVV10": -0.54, "optB88-vdW": -0.46, "RPBE": 1.51}, {"member": "N(CH3)2*, 5 in the cell, or 3.7 a nm²", "rev-vdW-DF2": 1.13, "r²SCAN+rVV10": 1.1, "optB88-vdW": 0.87, "RPBE": 2.09}, {"member": "I*, 7 in the cell, or 5.1 a nm²", "rev-vdW-DF2": 0.62, "r²SCAN+rVV10": 0.65, "optB88-vdW": 0.38, "RPBE": 1.95}, {"member": "CH3*, 10 in the cell, or 7.3 a nm²", "note": "Its own record lists doubts. ", "rev-vdW-DF2": 1.11, "r²SCAN+rVV10": 1.18, "optB88-vdW": 0.92, "RPBE": 2.5}, {"member": "Cl*, 12 in the cell, or 8.8 a nm²", "note": "Its own record lists doubts. ", "r²SCAN+rVV10": 1.14, "optB88-vdW": 0.72, "RPBE": 2.65}, {"member": "Si*, 12 in the cell, or 8.8 a nm²", "rev-vdW-DF2": 0.1, "r²SCAN+rVV10": 0.07, "optB88-vdW": -0.03, "RPBE": 1.55}, {"member": "H*, 19 in the cell, or 13.9 a nm²", "note": "Its own record lists doubts.", "rev-vdW-DF2": 0.75, "r²SCAN+rVV10": 0.76, "optB88-vdW": 0.55, "RPBE": 1.98}, {"member": "Ti*, 24 in the cell, or 17.6 a nm²", "note": "Its own record lists doubts.", "rev-vdW-DF2": -4.2, "r²SCAN+rVV10": -4.34, "optB88-vdW": -4.16, "RPBE": -1.54}]}]}